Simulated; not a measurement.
{"series": "XPS lines: the vacancy at site 161 in a stack of Al₀.₂₅Ga₀.₇₅N on GaN(0001), and in stacks of the same bonding, by the barrier's share of Al", "what_changes": "the barrier's share of Al. The atom with the hole differs too, as each member says", "about": "These values are gathered from the members' own records, and the series may have further members that aren't given here. A pair of members is compared in the methods that have both. The methods disagree on it if two put it in opposite orders, each by more than any stated margin, and it's otherwise too close to tell if one is within that margin. Signs are counted likewise. A percentage is null where the mean size is within the margin. Agreement between methods doesn't show that they're right.", "quantities": [{"quantity": "the change that the defect makes in an atom's Ga 2p binding energy, in eV, with the defect in charge 0", "methods_and_checks": ["XPS binding energies by ΔSCF in VASP 6.6.1, with plane waves to 420 eV and PAW potentials, in the screened hybrid HSE06, the meta-GGA r²SCAN and the GGA PBEsol, each self-consistent. A binding energy is the total energy with one core electron taken from one atom, less the ground state's, with the atoms held. The valence electrons relax about the hole. The hole is spherical and has no spin, and the other core electrons are frozen, so there are no multiplets, spin–orbit splittings, satellites or widths. The structures were relaxed beforehand in our DFT code's HSE06. The runs have the one k-point (¼, ¼, ¼). The electron leaves the cell, and the hole's periodic images are removed by this study's own solution of Komsa and Pasquarello's model, with the layers' calculated optical permittivities. That leaves a lone hole at its nearest interface, with the thick layer on each side going on for ever, and with any layer of under 8.5 Å between them as it is. No layer has free carriers. The defect has the lowest form that a search found near its site, from starts that were built by rule or proposed by learned potentials. It's named as it was built, and its bonds show what it became. Only a few of the added and near atoms have a hole. Most near ones were picked for a bond to an added atom or for the largest change of their potential in our DFT code, so they aren't typical. Each charge has the spin that a search for lower electronic states found in our DFT code, and keeps it with the hole. Of the charges that stayed at the defect, those given are up to three that HSE06 has lowest as the Fermi level crosses the gap of GaN, with the one at its top, and the neutral one of a bare O vacancy. None under −4 was tried, and those over +4 only for some impurities and added protons. The defect's own images are removed by that model too, with static permittivities, and its cell is lined up with the clean stack at the far atoms. Each binding energy is calculated as a difference from the same line in a gas. A shift uses no measured value. The valence edge of GaN is its bulk's, at the layer's middle in the clean stack, in each functional's own bands, and a crystal's includes spin–orbit coupling. Its distance from this cell's last filled level is our DFT code's, with r²SCAN's for PBEsol. A measurement from the Fermi level is higher by that level's height over the edge. Against measurements, this study's HSE06 values (r²SCAN's at metals) were off on average by 0.32 eV (28.4%) in 55 shifts of atoms at interfaces or defects (with the right sign in 50 of the 51 of 0.3 eV or more), 0.33 eV (12.1%) in 16 shifts between layers (with the right sign in 16 of the 16 of 0.3 eV or more) and 0.42 eV (42% of a typical shift of 1 eV) in 38 lines counted from another element's or from a metal's Fermi level. Our marks are 25% with nine right signs in ten for each of the first two groups, and 0.5 eV for the third. By those, the first misses. Without GeO₂'s values, whose miss led us to change Ge's PAW file, the first group was 0.29 eV (26.6%) off, and the first misses. 49 more measured values have no calculated one. A measured peak's assignment to a bonding is itself often inferred, and some were measured on another shell, as Ga's and Ge's 3d. Of the shifts in the first two groups, Ga's 6 were 0.39 eV (55%) off, too small. As a test of the frozen core, HSE06's shifts between gas molecules were set against all-electron ΔSCF in PySCF: Ga 2p was, on average over 2 shifts, 0.08 eV (5%) too large. Each value is one atom's, in one small model, and atoms of one bonding differ by a few tenths of an eV in a glass. The core is frozen but for the hole."], "members": [{"member": "25%: a vacancy of N (built at N161), 1.0 Å into the Al₀.₂₅Ga₀.₇₅N from interface 1: Ga189, 1.9 Å from the defect's centre, with bonds to three N", "HSE06": -0.23, "r²SCAN": -0.25, "PBEsol": -0.22}, {"member": "50%: a vacancy of N (built at N161), 1.0 Å into the Al₀.₅Ga₀.₅N from interface 1: Ga185, 1.9 Å from the defect's centre, with bonds to three N", "HSE06": -0.3, "r²SCAN": -0.33, "PBEsol": -0.29}], "agreement": {"margin": 0.1, "all methods": {"on_each_member's_sign": {"agree": 2, "disagree": 0}, "on_each_pair's_order": {"agree": 0, "disagree": 0, "too_close_to_tell": 1}}, "r²SCAN against HSE06": {"on_each_member's_sign": {"agree": 2, "disagree": 0}, "on_each_pair's_order": {"agree": 0, "disagree": 0, "too_close_to_tell": 1}, "mean_difference": -0.025, "mean_absolute_difference_as_percent_of_the_mean_size": 9.4, "mean_absolute_difference_in_changes_between_members_as_percent_of_their_mean_size": null}, "PBEsol against HSE06": {"on_each_member's_sign": {"agree": 2, "disagree": 0}, "on_each_pair's_order": {"agree": 0, "disagree": 0, "too_close_to_tell": 1}, "mean_difference": 0.01, "mean_absolute_difference_as_percent_of_the_mean_size": 3.8, "mean_absolute_difference_in_changes_between_members_as_percent_of_their_mean_size": null}}}, {"quantity": "the change that the defect makes in an atom's Ga 2p binding energy, in eV, with the defect in charge +1", "methods_and_checks": ["XPS binding energies by ΔSCF in VASP 6.6.1, with plane waves to 420 eV and PAW potentials, in the screened hybrid HSE06, the meta-GGA r²SCAN and the GGA PBEsol, each self-consistent. A binding energy is the total energy with one core electron taken from one atom, less the ground state's, with the atoms held. The valence electrons relax about the hole. The hole is spherical and has no spin, and the other core electrons are frozen, so there are no multiplets, spin–orbit splittings, satellites or widths. The structures were relaxed beforehand in our DFT code's HSE06. The runs have the one k-point (¼, ¼, ¼). The electron leaves the cell, and the hole's periodic images are removed by this study's own solution of Komsa and Pasquarello's model, with the layers' calculated optical permittivities. That leaves a lone hole at its nearest interface, with the thick layer on each side going on for ever, and with any layer of under 8.5 Å between them as it is. No layer has free carriers. The defect has the lowest form that a search found near its site, from starts that were built by rule or proposed by learned potentials. It's named as it was built, and its bonds show what it became. Only a few of the added and near atoms have a hole. Most near ones were picked for a bond to an added atom or for the largest change of their potential in our DFT code, so they aren't typical. Each charge has the spin that a search for lower electronic states found in our DFT code, and keeps it with the hole. Of the charges that stayed at the defect, those given are up to three that HSE06 has lowest as the Fermi level crosses the gap of GaN, with the one at its top, and the neutral one of a bare O vacancy. None under −4 was tried, and those over +4 only for some impurities and added protons. The defect's own images are removed by that model too, with static permittivities, and its cell is lined up with the clean stack at the far atoms. Each binding energy is calculated as a difference from the same line in a gas. A shift uses no measured value. The valence edge of GaN is its bulk's, at the layer's middle in the clean stack, in each functional's own bands, and a crystal's includes spin–orbit coupling. Its distance from this cell's last filled level is our DFT code's, with r²SCAN's for PBEsol. A measurement from the Fermi level is higher by that level's height over the edge. Against measurements, this study's HSE06 values (r²SCAN's at metals) were off on average by 0.32 eV (28.4%) in 55 shifts of atoms at interfaces or defects (with the right sign in 50 of the 51 of 0.3 eV or more), 0.33 eV (12.1%) in 16 shifts between layers (with the right sign in 16 of the 16 of 0.3 eV or more) and 0.42 eV (42% of a typical shift of 1 eV) in 38 lines counted from another element's or from a metal's Fermi level. Our marks are 25% with nine right signs in ten for each of the first two groups, and 0.5 eV for the third. By those, the first misses. Without GeO₂'s values, whose miss led us to change Ge's PAW file, the first group was 0.29 eV (26.6%) off, and the first misses. 49 more measured values have no calculated one. A measured peak's assignment to a bonding is itself often inferred, and some were measured on another shell, as Ga's and Ge's 3d. Of the shifts in the first two groups, Ga's 6 were 0.39 eV (55%) off, too small. As a test of the frozen core, HSE06's shifts between gas molecules were set against all-electron ΔSCF in PySCF: Ga 2p was, on average over 2 shifts, 0.08 eV (5%) too large. Each value is one atom's, in one small model, and atoms of one bonding differ by a few tenths of an eV in a glass. The core is frozen but for the hole."], "members": [{"member": "25%: a vacancy of N (built at N161), 1.0 Å into the Al₀.₂₅Ga₀.₇₅N from interface 1: Ga189, 2.0 Å from the defect's centre, with bonds to three N", "HSE06": 0.63, "r²SCAN": 0.55, "PBEsol": 0.53}, {"member": "50%: a vacancy of N (built at N161), 1.0 Å into the Al₀.₅Ga₀.₅N from interface 1: Ga185, 2.0 Å from the defect's centre, with bonds to three N", "HSE06": 0.55, "r²SCAN": 0.48, "PBEsol": 0.47}], "agreement": {"margin": 0.1, "all methods": {"on_each_member's_sign": {"agree": 2, "disagree": 0}, "on_each_pair's_order": {"agree": 0, "disagree": 0, "too_close_to_tell": 1}}, "r²SCAN against HSE06": {"on_each_member's_sign": {"agree": 2, "disagree": 0}, "on_each_pair's_order": {"agree": 0, "disagree": 0, "too_close_to_tell": 1}, "mean_difference": -0.075, "mean_absolute_difference_as_percent_of_the_mean_size": 12.7, "mean_absolute_difference_in_changes_between_members_as_percent_of_their_mean_size": null}, "PBEsol against HSE06": {"on_each_member's_sign": {"agree": 2, "disagree": 0}, "on_each_pair's_order": {"agree": 0, "disagree": 0, "too_close_to_tell": 1}, "mean_difference": -0.09, "mean_absolute_difference_as_percent_of_the_mean_size": 15.3, "mean_absolute_difference_in_changes_between_members_as_percent_of_their_mean_size": null}}}, {"quantity": "the change that the defect makes in an atom's Ga 2p binding energy, in eV, with the defect in charge +3", "methods_and_checks": ["XPS binding energies by ΔSCF in VASP 6.6.1, with plane waves to 420 eV and PAW potentials, in the screened hybrid HSE06, the meta-GGA r²SCAN and the GGA PBEsol, each self-consistent. A binding energy is the total energy with one core electron taken from one atom, less the ground state's, with the atoms held. The valence electrons relax about the hole. The hole is spherical and has no spin, and the other core electrons are frozen, so there are no multiplets, spin–orbit splittings, satellites or widths. The structures were relaxed beforehand in our DFT code's HSE06. The runs have the one k-point (¼, ¼, ¼). The electron leaves the cell, and the hole's periodic images are removed by this study's own solution of Komsa and Pasquarello's model, with the layers' calculated optical permittivities. That leaves a lone hole at its nearest interface, with the thick layer on each side going on for ever, and with any layer of under 8.5 Å between them as it is. No layer has free carriers. The defect has the lowest form that a search found near its site, from starts that were built by rule or proposed by learned potentials. It's named as it was built, and its bonds show what it became. Only a few of the added and near atoms have a hole. Most near ones were picked for a bond to an added atom or for the largest change of their potential in our DFT code, so they aren't typical. Each charge has the spin that a search for lower electronic states found in our DFT code, and keeps it with the hole. Of the charges that stayed at the defect, those given are up to three that HSE06 has lowest as the Fermi level crosses the gap of GaN, with the one at its top, and the neutral one of a bare O vacancy. None under −4 was tried, and those over +4 only for some impurities and added protons. The defect's own images are removed by that model too, with static permittivities, and its cell is lined up with the clean stack at the far atoms. Each binding energy is calculated as a difference from the same line in a gas. A shift uses no measured value. The valence edge of GaN is its bulk's, at the layer's middle in the clean stack, in each functional's own bands, and a crystal's includes spin–orbit coupling. Its distance from this cell's last filled level is our DFT code's, with r²SCAN's for PBEsol. A measurement from the Fermi level is higher by that level's height over the edge. Against measurements, this study's HSE06 values (r²SCAN's at metals) were off on average by 0.32 eV (28.4%) in 55 shifts of atoms at interfaces or defects (with the right sign in 50 of the 51 of 0.3 eV or more), 0.33 eV (12.1%) in 16 shifts between layers (with the right sign in 16 of the 16 of 0.3 eV or more) and 0.42 eV (42% of a typical shift of 1 eV) in 38 lines counted from another element's or from a metal's Fermi level. Our marks are 25% with nine right signs in ten for each of the first two groups, and 0.5 eV for the third. By those, the first misses. Without GeO₂'s values, whose miss led us to change Ge's PAW file, the first group was 0.29 eV (26.6%) off, and the first misses. 49 more measured values have no calculated one. A measured peak's assignment to a bonding is itself often inferred, and some were measured on another shell, as Ga's and Ge's 3d. Of the shifts in the first two groups, Ga's 6 were 0.39 eV (55%) off, too small. As a test of the frozen core, HSE06's shifts between gas molecules were set against all-electron ΔSCF in PySCF: Ga 2p was, on average over 2 shifts, 0.08 eV (5%) too large. Each value is one atom's, in one small model, and atoms of one bonding differ by a few tenths of an eV in a glass. The core is frozen but for the hole."], "members": [{"member": "25%: a vacancy of N (built at N161), 1.0 Å into the Al₀.₂₅Ga₀.₇₅N from interface 1: Ga189, 2.4 Å from the defect's centre, with bonds to three N", "HSE06": 1.97}, {"member": "50%: a vacancy of N (built at N161), 1.0 Å into the Al₀.₅Ga₀.₅N from interface 1: Ga185, 2.4 Å from the defect's centre, with bonds to three N", "HSE06": 1.95}]}, {"quantity": "the change that the defect makes in an atom's N 1s binding energy, in eV, with the defect in charge +3", "methods_and_checks": ["XPS binding energies by ΔSCF in VASP 6.6.1, with plane waves to 420 eV and PAW potentials, in the screened hybrid HSE06, the meta-GGA r²SCAN and the GGA PBEsol, each self-consistent. A binding energy is the total energy with one core electron taken from one atom, less the ground state's, with the atoms held. The valence electrons relax about the hole. The hole is spherical and has no spin, and the other core electrons are frozen, so there are no multiplets, spin–orbit splittings, satellites or widths. The structures were relaxed beforehand in our DFT code's HSE06. The runs have the one k-point (¼, ¼, ¼). The electron leaves the cell, and the hole's periodic images are removed by this study's own solution of Komsa and Pasquarello's model, with the layers' calculated optical permittivities. That leaves a lone hole at its nearest interface, with the thick layer on each side going on for ever, and with any layer of under 8.5 Å between them as it is. No layer has free carriers. The defect has the lowest form that a search found near its site, from starts that were built by rule or proposed by learned potentials. It's named as it was built, and its bonds show what it became. Only a few of the added and near atoms have a hole. Most near ones were picked for a bond to an added atom or for the largest change of their potential in our DFT code, so they aren't typical. Each charge has the spin that a search for lower electronic states found in our DFT code, and keeps it with the hole. Of the charges that stayed at the defect, those given are up to three that HSE06 has lowest as the Fermi level crosses the gap of GaN, with the one at its top, and the neutral one of a bare O vacancy. None under −4 was tried, and those over +4 only for some impurities and added protons. The defect's own images are removed by that model too, with static permittivities, and its cell is lined up with the clean stack at the far atoms. Each binding energy is calculated as a difference from the same line in a gas, and put on an absolute scale by the measured N 1s at 405.56 eV in NH₃ (as given in Huang, J. Chem. Theory Comput., 20, 7990, 2024). A shift uses no measured value. The valence edge of GaN is its bulk's, at the layer's middle in the clean stack, in each functional's own bands, and a crystal's includes spin–orbit coupling. Its distance from this cell's last filled level is our DFT code's, with r²SCAN's for PBEsol. A measurement from the Fermi level is higher by that level's height over the edge. Against measurements, this study's HSE06 values (r²SCAN's at metals) were off on average by 0.32 eV (28.4%) in 55 shifts of atoms at interfaces or defects (with the right sign in 50 of the 51 of 0.3 eV or more), 0.33 eV (12.1%) in 16 shifts between layers (with the right sign in 16 of the 16 of 0.3 eV or more) and 0.42 eV (42% of a typical shift of 1 eV) in 38 lines counted from another element's or from a metal's Fermi level. Our marks are 25% with nine right signs in ten for each of the first two groups, and 0.5 eV for the third. By those, the first misses. Without GeO₂'s values, whose miss led us to change Ge's PAW file, the first group was 0.29 eV (26.6%) off, and the first misses. 49 more measured values have no calculated one. A measured peak's assignment to a bonding is itself often inferred, and some were measured on another shell, as Ga's and Ge's 3d. As a test of the frozen core, HSE06's shifts between gas molecules were set against all-electron ΔSCF in PySCF: N 1s was, on average over 5 shifts, 0.07 eV (2%) off. Each value is one atom's, in one small model, and atoms of one bonding differ by a few tenths of an eV in a glass. The core is frozen but for the hole."], "members": [{"member": "25%: a vacancy of N (built at N161), 1.0 Å into the Al₀.₂₅Ga₀.₇₅N from interface 1: N176, 3.2 Å from the defect's centre, with bonds to three Ga and one Al", "HSE06": 1.31, "r²SCAN": 1.24, "PBEsol": 1.14}, {"member": "50%: a vacancy of N (built at N161), 1.0 Å into the Al₀.₅Ga₀.₅N from interface 1: N174, 3.3 Å from the defect's centre, with bonds to two Al and two Ga", "HSE06": 1.37, "r²SCAN": 1.29, "PBEsol": 1.17}], "agreement": {"margin": 0.1, "all methods": {"on_each_member's_sign": {"agree": 2, "disagree": 0}, "on_each_pair's_order": {"agree": 0, "disagree": 0, "too_close_to_tell": 1}}, "r²SCAN against HSE06": {"on_each_member's_sign": {"agree": 2, "disagree": 0}, "on_each_pair's_order": {"agree": 0, "disagree": 0, "too_close_to_tell": 1}, "mean_difference": -0.075, "mean_absolute_difference_as_percent_of_the_mean_size": 5.6, "mean_absolute_difference_in_changes_between_members_as_percent_of_their_mean_size": null}, "PBEsol against HSE06": {"on_each_member's_sign": {"agree": 2, "disagree": 0}, "on_each_pair's_order": {"agree": 0, "disagree": 0, "too_close_to_tell": 1}, "mean_difference": -0.185, "mean_absolute_difference_as_percent_of_the_mean_size": 13.8, "mean_absolute_difference_in_changes_between_members_as_percent_of_their_mean_size": null}}}, {"quantity": "the change that the defect makes in an atom's N 1s binding energy, in eV, with the defect in charge +1", "methods_and_checks": ["XPS binding energies by ΔSCF in VASP 6.6.1, with plane waves to 420 eV and PAW potentials, in the screened hybrid HSE06, the meta-GGA r²SCAN and the GGA PBEsol, each self-consistent. A binding energy is the total energy with one core electron taken from one atom, less the ground state's, with the atoms held. The valence electrons relax about the hole. The hole is spherical and has no spin, and the other core electrons are frozen, so there are no multiplets, spin–orbit splittings, satellites or widths. The structures were relaxed beforehand in our DFT code's HSE06. The runs have the one k-point (¼, ¼, ¼). The electron leaves the cell, and the hole's periodic images are removed by this study's own solution of Komsa and Pasquarello's model, with the layers' calculated optical permittivities. That leaves a lone hole at its nearest interface, with the thick layer on each side going on for ever, and with any layer of under 8.5 Å between them as it is. No layer has free carriers. The defect has the lowest form that a search found near its site, from starts that were built by rule or proposed by learned potentials. It's named as it was built, and its bonds show what it became. Only a few of the added and near atoms have a hole. Most near ones were picked for a bond to an added atom or for the largest change of their potential in our DFT code, so they aren't typical. Each charge has the spin that a search for lower electronic states found in our DFT code, and keeps it with the hole. Of the charges that stayed at the defect, those given are up to three that HSE06 has lowest as the Fermi level crosses the gap of GaN, with the one at its top, and the neutral one of a bare O vacancy. None under −4 was tried, and those over +4 only for some impurities and added protons. The defect's own images are removed by that model too, with static permittivities, and its cell is lined up with the clean stack at the far atoms. Each binding energy is calculated as a difference from the same line in a gas, and put on an absolute scale by the measured N 1s at 405.56 eV in NH₃ (as given in Huang, J. Chem. Theory Comput., 20, 7990, 2024). A shift uses no measured value. The valence edge of GaN is its bulk's, at the layer's middle in the clean stack, in each functional's own bands, and a crystal's includes spin–orbit coupling. Its distance from this cell's last filled level is our DFT code's, with r²SCAN's for PBEsol. A measurement from the Fermi level is higher by that level's height over the edge. Against measurements, this study's HSE06 values (r²SCAN's at metals) were off on average by 0.32 eV (28.4%) in 55 shifts of atoms at interfaces or defects (with the right sign in 50 of the 51 of 0.3 eV or more), 0.33 eV (12.1%) in 16 shifts between layers (with the right sign in 16 of the 16 of 0.3 eV or more) and 0.42 eV (42% of a typical shift of 1 eV) in 38 lines counted from another element's or from a metal's Fermi level. Our marks are 25% with nine right signs in ten for each of the first two groups, and 0.5 eV for the third. By those, the first misses. Without GeO₂'s values, whose miss led us to change Ge's PAW file, the first group was 0.29 eV (26.6%) off, and the first misses. 49 more measured values have no calculated one. A measured peak's assignment to a bonding is itself often inferred, and some were measured on another shell, as Ga's and Ge's 3d. As a test of the frozen core, HSE06's shifts between gas molecules were set against all-electron ΔSCF in PySCF: N 1s was, on average over 5 shifts, 0.07 eV (2%) off. Each value is one atom's, in one small model, and atoms of one bonding differ by a few tenths of an eV in a glass. The core is frozen but for the hole."], "members": [{"member": "25%: a vacancy of N (built at N161), 1.0 Å into the Al₀.₂₅Ga₀.₇₅N from interface 1: N176, 3.2 Å from the defect's centre, with bonds to three Ga and one Al", "HSE06": 0.41, "r²SCAN": 0.39, "PBEsol": 0.36}, {"member": "50%: a vacancy of N (built at N161), 1.0 Å into the Al₀.₅Ga₀.₅N from interface 1: N174, 3.2 Å from the defect's centre, with bonds to two Al and two Ga", "HSE06": 0.37, "r²SCAN": 0.35, "PBEsol": 0.32}], "agreement": {"margin": 0.1, "all methods": {"on_each_member's_sign": {"agree": 2, "disagree": 0}, "on_each_pair's_order": {"agree": 0, "disagree": 0, "too_close_to_tell": 1}}, "r²SCAN against HSE06": {"on_each_member's_sign": {"agree": 2, "disagree": 0}, "on_each_pair's_order": {"agree": 0, "disagree": 0, "too_close_to_tell": 1}, "mean_difference": -0.02, "mean_absolute_difference_as_percent_of_the_mean_size": 5.1, "mean_absolute_difference_in_changes_between_members_as_percent_of_their_mean_size": null}, "PBEsol against HSE06": {"on_each_member's_sign": {"agree": 2, "disagree": 0}, "on_each_pair's_order": {"agree": 0, "disagree": 0, "too_close_to_tell": 1}, "mean_difference": -0.05, "mean_absolute_difference_as_percent_of_the_mean_size": 12.8, "mean_absolute_difference_in_changes_between_members_as_percent_of_their_mean_size": null}}}, {"quantity": "the change that the defect makes in an atom's N 1s binding energy, in eV, with the defect in charge 0", "methods_and_checks": ["XPS binding energies by ΔSCF in VASP 6.6.1, with plane waves to 420 eV and PAW potentials, in the screened hybrid HSE06, the meta-GGA r²SCAN and the GGA PBEsol, each self-consistent. A binding energy is the total energy with one core electron taken from one atom, less the ground state's, with the atoms held. The valence electrons relax about the hole. The hole is spherical and has no spin, and the other core electrons are frozen, so there are no multiplets, spin–orbit splittings, satellites or widths. The structures were relaxed beforehand in our DFT code's HSE06. The runs have the one k-point (¼, ¼, ¼). The electron leaves the cell, and the hole's periodic images are removed by this study's own solution of Komsa and Pasquarello's model, with the layers' calculated optical permittivities. That leaves a lone hole at its nearest interface, with the thick layer on each side going on for ever, and with any layer of under 8.5 Å between them as it is. No layer has free carriers. The defect has the lowest form that a search found near its site, from starts that were built by rule or proposed by learned potentials. It's named as it was built, and its bonds show what it became. Only a few of the added and near atoms have a hole. Most near ones were picked for a bond to an added atom or for the largest change of their potential in our DFT code, so they aren't typical. Each charge has the spin that a search for lower electronic states found in our DFT code, and keeps it with the hole. Of the charges that stayed at the defect, those given are up to three that HSE06 has lowest as the Fermi level crosses the gap of GaN, with the one at its top, and the neutral one of a bare O vacancy. None under −4 was tried, and those over +4 only for some impurities and added protons. The defect's own images are removed by that model too, with static permittivities, and its cell is lined up with the clean stack at the far atoms. Each binding energy is calculated as a difference from the same line in a gas, and put on an absolute scale by the measured N 1s at 405.56 eV in NH₃ (as given in Huang, J. Chem. Theory Comput., 20, 7990, 2024). A shift uses no measured value. The valence edge of GaN is its bulk's, at the layer's middle in the clean stack, in each functional's own bands, and a crystal's includes spin–orbit coupling. Its distance from this cell's last filled level is our DFT code's, with r²SCAN's for PBEsol. A measurement from the Fermi level is higher by that level's height over the edge. Against measurements, this study's HSE06 values (r²SCAN's at metals) were off on average by 0.32 eV (28.4%) in 55 shifts of atoms at interfaces or defects (with the right sign in 50 of the 51 of 0.3 eV or more), 0.33 eV (12.1%) in 16 shifts between layers (with the right sign in 16 of the 16 of 0.3 eV or more) and 0.42 eV (42% of a typical shift of 1 eV) in 38 lines counted from another element's or from a metal's Fermi level. Our marks are 25% with nine right signs in ten for each of the first two groups, and 0.5 eV for the third. By those, the first misses. Without GeO₂'s values, whose miss led us to change Ge's PAW file, the first group was 0.29 eV (26.6%) off, and the first misses. 49 more measured values have no calculated one. A measured peak's assignment to a bonding is itself often inferred, and some were measured on another shell, as Ga's and Ge's 3d. As a test of the frozen core, HSE06's shifts between gas molecules were set against all-electron ΔSCF in PySCF: N 1s was, on average over 5 shifts, 0.07 eV (2%) off. Each value is one atom's, in one small model, and atoms of one bonding differ by a few tenths of an eV in a glass. The core is frozen but for the hole."], "members": [{"member": "25%: a vacancy of N (built at N161), 1.0 Å into the Al₀.₂₅Ga₀.₇₅N from interface 1: N176, 3.2 Å from the defect's centre, with bonds to three Ga and one Al", "HSE06": -0.16, "r²SCAN": -0.16, "PBEsol": -0.15}, {"member": "50%: a vacancy of N (built at N161), 1.0 Å into the Al₀.₅Ga₀.₅N from interface 1: N174, 3.3 Å from the defect's centre, with bonds to two Al and two Ga", "HSE06": -0.22, "r²SCAN": -0.21, "PBEsol": -0.2}], "agreement": {"margin": 0.1, "all methods": {"on_each_member's_sign": {"agree": 2, "disagree": 0}, "on_each_pair's_order": {"agree": 0, "disagree": 0, "too_close_to_tell": 1}}, "r²SCAN against HSE06": {"on_each_member's_sign": {"agree": 2, "disagree": 0}, "on_each_pair's_order": {"agree": 0, "disagree": 0, "too_close_to_tell": 1}, "mean_difference": 0.005, "mean_absolute_difference_as_percent_of_the_mean_size": 2.6, "mean_absolute_difference_in_changes_between_members_as_percent_of_their_mean_size": null}, "PBEsol against HSE06": {"on_each_member's_sign": {"agree": 2, "disagree": 0}, "on_each_pair's_order": {"agree": 0, "disagree": 0, "too_close_to_tell": 1}, "mean_difference": 0.015, "mean_absolute_difference_as_percent_of_the_mean_size": 7.9, "mean_absolute_difference_in_changes_between_members_as_percent_of_their_mean_size": null}}}]}